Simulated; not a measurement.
{"reaction": "[Mn(OH)(H₂O)₅]²⁺ + H⁺ + e⁻ ⇌ [Mn(H₂O)₆]²⁺", "what": "Reduction of Mn(III) with only water's ligands, at a net charge of +2, to Mn(II), with a proton for each electron", "about": "An equilibrium in water at 25 °C and infinite dilution, of the sort that decides what wet etches, cleans and polishes dissolve and keep in solution. A complex here has one central atom, and is given in its lowest form found, with whatever number of bound waters that has. Ions and ligands are crossed to fill series, so many of these species would really precipitate, polymerise or react further, or form too slowly to be seen, and none of that is considered.", "series": ["Reduction of M(III) with only water's ligands, at a net charge of +2, to M(II), with a proton for each electron", "Reduction of Mn(III) with only water's ligands, at a net charge of q, to Mn(II), with a proton for each electron"], "method": {"solvent": "There are two models of the water, both inside a continuum. The fuller one gives each solute 12 explicit outer waters, beyond any that are bound to its centre. The other has no outer waters. The continuum has no hydrogen bonds, and hydrates small or highly charged ions too weakly, so without outer waters a reaction that neutralises charge is often too favourable by many powers of ten.", "structures": "The learned potential OrbMol-v2, with a cheap continuum and corrections from DFT, searched the number of bound waters, the donors, the protons' places, the shape and the conformation. The lowest forms were then relaxed in B3LYP-D4 by PySCF, in C-PCM water with SMD's radii, with def2-SVP on H to F, def2-TZVP on heavier atoms (less the main groups' f functions), and diffuse functions on N, chalcogens and halogens. They were ranked by their free energy in ωB97M-V, the main method, less 8 kJ/mol for each bound water, which is our estimate of its gain from outer waters. The lowest was given outer waters, as were any close second and any likely form with one or two more bound waters, which may last only among outer ones. The lowest of those was then taken, by that method and the potential's vibrations, or by DFT's own where those were in doubt. It's used in every method. The model with no outer waters uses the form from which that cluster was begun, which needn't be its own lowest. Except under its clusters, a species is described below as it is with no outer waters.", "outer_waters": "The learned potential searched about 250 arrangements of the outer waters on that form, and B3LYP-D4 relaxed the whole of the likeliest cluster in which the solute keeps its protons and ligands. Its vibrations are from one-sided differences of DFT's forces, less the potential's estimate of their anharmonic error. A solute X has the chemical potential of X(H₂O)₁₂, less that of (H₂O)₁₂ at a twelfth of the liquid's concentration. One minimum so stands for the liquid's many arrangements. Bound waters may come off as it relaxes, which leaves more than 12 outer ones, and those further ones are subtracted at water's own chemical potential. The solute's conformation isn't searched again among the waters, so it may keep an inner hydrogen bond that they would really open. A free ligand, or an ion with only water's ligands, usually has the mean of two or three independent searches. Any CCSD(T) value with outer waters is ωB97M-V's, plus what CCSD(T) changes in the reaction without them, in which each proton is for this counted as H₃O⁺ less H₂O. There is none if a species has another form among the waters.", "free_energies": "All methods share the terms for nuclear motion: a rigid rotor with B3LYP-D4's unscaled harmonic vibrations, from differences of its forces, with Grimme's free-rotor entropy for modes under about 100 cm⁻¹. Small imaginary wavenumbers, which waters' nearly free turns often give, count as real. The terms include the spin's multiplicity and the symmetry number, which for a complex and its clusters is that of its donors on the nearest ideal polyhedron, halved if it's chiral and its ligand isn't. A linear complex has the whole molecule's, if that is larger. Other forms, conformers and orbital degeneracy aren't counted. Solutes are at 1 mol/L, and water is the pure liquid.", "energies": "Final energies are single points by PySCF, in the def2-TZVPD basis with density fitting, in SMD's continuum of water at 25 °C, with SMD18's radii for Br and I and at least 2 Å for each metal. Elements past Kr have def2's scalar-relativistic core potentials, and there is no other relativity, no spin–orbit coupling and no counterpoise correction. The second continuum is C-PCM, with 1.2 times the van der Waals radii (1.32 Å for H, and at least 2.4 Å for metals) and no surface tensions. The values in a vacuum are on the same structures. There most ions with two or more negative charges don't bind their last electrons, which only the basis holds in. Open shells are unrestricted. Several fillings of the centre's open shell were tried where its levels lie close.", "water": "With outer waters, a water molecule's chemical potential is the step from (H₂O)₁₂ to (H₂O)₁₃, by the means of about 16 searches of each. Without them, it's that of one molecule in the continuum, at 55.34 mol/L.", "electrons": "The electron is at the standard hydrogen electrode, with H₂ gas at 1 bar calculated in the same method.", "properties": "Charges, spins and Wiberg's bond orders are of ωB97M-V's orbitals in SMD, in intrinsic atomic orbitals that are built on the free atoms' Hartree–Fock orbitals. The frontier levels are that calculation's too, where the lowest empty one is often a diffuse state, and the dipole is about the centre of mass.", "tests": "Of 464 species that were searched again with twice the starts, 13 came out over 14 kJ/mol lower with outer waters, which is 2.5 powers of ten in a constant, and 13 as much higher. The largest fall was 25 kJ/mol. Of 925 searches of outer waters on ions that had several, 1 ended over 25 kJ/mol above their middle one, or the lower of two. Such a stray is left out, but wouldn't be noticed in a complex with a ligand, which nearly always has only one. In 189 reactions with no outer waters, ωB97M-V/def2-QZVPPD was 2.9 kJ/mol from the main method on average (4.2% of their free energies' mean size). In 189 reactions with no outer waters, ωB97M-V by Psi4 was 0.9 kJ/mol from the main method on average (1.3% of their free energies' mean size).", "runs": "The runs below include those on rival forms, whose warnings needn't apply to the forms that are used."}, "doubts": ["Some of these results are doubtful; see the notes after them."], "results": [{"model": "with 12 outer waters", "equation": "[Mn(OH)(H₂O)₅]²⁺ + H⁺ + e⁻ ⇌ [Mn(H₂O)₆]²⁺", "known_error": "Against 76 potentials that were measured, or follow from measured constants, ωB97M-V's values with 12 outer waters were 0.20 V off on average (34% of their mean size), with a mean error of +0.12. The other methods' average misses were: PBE0-D3(BJ) 0.19, r²SCAN-D4 0.31, CCSD(T) 0.08 (on 12). Between like-charged cases that differ only in the ion or the ligand, the 104 changes were off by 35% of their measured mean size, and 96% of the 83 of 0.2 V or more had the right sign. Within one oxidation state, the 46 changes were off by 14% of their measured mean size, and 100% of the 35 of 0.2 V or more had the right sign. The check of ωB97M-V, whose marks were 0.3 V, 50% and 85%, was passed. For the 7 with this case's charges, the mean error was +0.11, with a standard deviation of 0.21. For the 7 with this ion, the mean error was +0.19, with a standard deviation of 0.16. For the 47 with only water's ligands, the mean error was +0.14, with a standard deviation of 0.27.", "scatter": "Independent searches of one solute's outer waters scatter by about 6 kJ/mol, which here is a standard deviation of about 0.05 in the value.", "standard potential against the hydrogen electrode, in V": {"ωB97M-V": 1.49, "PBE0-D3(BJ)": 1.36, "r²SCAN-D4": 0.76}, "agreement": "The 3 methods agree in sign, and span 0.73, or 49% of ωB97M-V's value. They share the structures and the model of the water, whose errors aren't in that spread."}, {"model": "with no outer waters", "equation": "[Mn(OH)(H₂O)₅]²⁺ + H⁺ + e⁻ ⇌ [Mn(H₂O)₆]²⁺", "known_error": "Against 76 potentials that were measured, or follow from measured constants, ωB97M-V's values with no outer waters were 0.47 V off on average (83% of their mean size), with a mean error of +0.43. The other methods' average misses were: PBE0-D3(BJ) 0.36, r²SCAN-D4 0.27, LC-ωPBE-D3(BJ) 0.44, CCSD(T) 0.29 (on 12). Between like-charged cases that differ only in the ion or the ligand, the 104 changes were off by 29% of their measured mean size, and 99% of the 83 of 0.2 V or more had the right sign. Within one oxidation state, the 46 changes were off by 18% of their measured mean size, and 100% of the 35 of 0.2 V or more had the right sign. The check of ωB97M-V, whose marks were 0.3 V, 50% and 85%, was missed. For the 7 with this case's charges, the mean error was +0.40, with a standard deviation of 0.06. For the 7 with this ion, the mean error was +0.57, with a standard deviation of 0.27. For the 47 with only water's ligands, the mean error was +0.43, with a standard deviation of 0.37.", "standard potential against the hydrogen electrode, in V": {"ωB97M-V": 1.79, "PBE0-D3(BJ)": 1.71, "r²SCAN-D4": 1.13, "LC-ωPBE-D3(BJ)": 1.76}, "agreement": "The 4 methods agree in sign, and span 0.66, or 37% of ωB97M-V's value. They share the structures and the model of the water, whose errors aren't in that spread.", "in_another_continuum": {"ωB97M-V in C-PCM": 1.93}}], "change_per_unit_of_pH_V": -0.059, "free_energy's_parts_kJ_per_mol, with H₂ as the reductant": {"ωB97M-V energy in a vacuum": -231.1, "ωB97M-V SMD solvation": 45.5, "B3LYP-D4 nuclear motion, with spin and symmetry": 13.0, "total with no outer waters": -172.7, "ωB97M-V change to the model with outer waters": 29.1, "total with 12 outer waters": -143.6}, "species": [{"species": "[Mn(OH)(H₂O)₅]²⁺", "spin": "quintet", "spins_tried": ["quintet"], "ωB97M-V_⟨S²⟩": 6.051, "coordination_number": 6, "shape": "octahedral", "opposite_each_other": ["H₂O and H₂O", "H₂O and H₂O", "H₂O and OH"], "bonds_to_the_centre": [{"donor": "OH", "B3LYP-D4_lengths_Å": [1.784], "ωB97M-V_bond_orders": [0.82]}, {"donor": "H₂O", "B3LYP-D4_lengths_Å": [2.018, 2.095, 2.098, 2.134, 2.151], "ωB97M-V_bond_orders": [0.26, 0.23, 0.23, 0.21, 0.2]}], "ωB97M-V_charges_e": {"Mn": 1.71, "OH": -0.42, "H₂O, on average": 0.14}, "ωB97M-V_spin_on_the_centre": 3.88, "most_positive_proton": {"on": "O", "ωB97M-V_charge_e": 0.454, "B3LYP-D4_bond_length_Å": 0.974}, "ωB97M-V_levels_eV": {"highest filled": -11.043, "lowest empty": -1.536}, "ωB97M-V_dipole_D": 6.95, "ωB97M-V_SMD_solvation_energy_kJ_per_mol": -946.3, "B3LYP-D4_zero_point_energy_kJ_per_mol": 358.6, "symmetry_number": 4, "searched": {"relaxations by the learned potential": 264, "constitutions ranked by DFT": 8, "forms that DFT began to relax": 6}, "B3LYP-D4_harmonic_wavenumbers_cm⁻¹": "40i 90 101 105 110 124 131 149 160 169 174 180 184 194 219 234 333 342 361 389 400 412 422 464 478 610 620 622 627 672 708 843 1570 1571 1573 1575 1580 3713 3730 3731 3735 3735 3741 3788 3809 3810 3810 3812", "B3LYP-D4_atoms_Å": "Mn 0.000 0.000 0.000; O -1.565 -0.340 -0.785; O 1.752 0.450 0.895; O -0.784 1.692 1.071; O -0.422 -1.283 1.601; O 0.598 1.256 -1.571; O 0.989 -1.615 -0.985; H -1.505 -1.064 -1.433; H 1.704 1.038 1.669; H 2.333 -0.292 1.139; H -1.386 1.474 1.803; H -1.258 2.342 0.525; H -0.044 -1.055 2.468; H -1.361 -1.484 1.752; H -0.113 1.700 -2.063; H 1.259 1.937 -1.360; H 1.698 -1.367 -1.602; H 1.356 -2.313 -0.417", "its_clusters_with_outer_waters": [{"hydrogen_bonds_given_to_the_outer_waters": 11, "hydrogen_bonds_taken_from_them": 5, "ωB97M-V_charge_on_them_e": 0.6, "B3LYP-D4_bonds_to_the_centre_Å": {"OH": [1.839], "H₂O": [1.961, 1.976, 2.058, 2.255, 2.269]}, "ωB97M-V_chemical_potential_less_that_with_no_outer_waters_kJ_per_mol": -43.5}, {"hydrogen_bonds_given_to_the_outer_waters": 10, "hydrogen_bonds_taken_from_them": 3, "ωB97M-V_charge_on_them_e": 0.64, "B3LYP-D4_bonds_to_the_centre_Å": {"OH": [1.823], "H₂O": [1.997, 2.0, 2.007, 2.257, 2.268]}, "ωB97M-V_chemical_potential_less_that_with_no_outer_waters_kJ_per_mol": -46.4}, {"hydrogen_bonds_given_to_the_outer_waters": 10, "hydrogen_bonds_taken_from_them": 2, "ωB97M-V_charge_on_them_e": 0.71, "B3LYP-D4_bonds_to_the_centre_Å": {"OH": [1.829], "H₂O": [1.957, 2.057, 2.074, 2.186, 2.192]}, "ωB97M-V_chemical_potential_less_that_with_no_outer_waters_kJ_per_mol": -46.3}], "the_first_cluster's_B3LYP-D4_atoms_Å": "Mn 0.000 0.000 0.000; O -1.607 -0.024 -0.893; O 1.630 0.013 1.090; O -0.786 1.512 1.499; O -0.629 -1.503 1.257; O 0.676 1.467 -1.138; O 0.892 -1.529 -1.397; H -1.515 -0.274 -1.838; H 2.187 0.843 1.171; H 2.253 -0.777 1.040; H -0.862 1.069 2.373; H -1.701 1.766 1.216; H -0.613 -1.188 2.200; H -1.575 -1.767 1.061; H 0.245 1.594 -2.036; H 1.678 1.539 -1.268; H 1.843 -1.339 -1.595; H 0.903 -2.404 -0.944; O 0.865 3.736 1.552; H 0.225 2.986 1.583; H 0.724 4.227 2.376; O 3.575 -1.071 -1.583; H 3.676 -1.495 -0.695; H 4.159 -1.552 -2.188; O -0.826 -0.963 -3.457; H -1.225 -1.679 -3.972; H -0.142 -1.370 -2.877; O -0.679 -0.261 3.652; H -1.408 -0.449 4.265; H 0.121 -0.240 4.200; O 0.999 -3.605 0.405; H 0.700 -4.526 0.420; H 0.336 -3.085 0.906; O 3.066 2.222 1.302; H 2.341 2.884 1.466; H 3.668 2.272 2.060; O -0.453 1.738 -3.513; H 0.174 2.049 -4.184; H -0.596 0.783 -3.710; O -3.154 1.904 0.234; H -2.716 1.257 -0.371; H -3.192 2.736 -0.262; O 3.227 -2.064 0.906; H 3.819 -2.266 1.672; H 2.585 -2.804 0.822; O 3.268 1.656 -1.403; H 3.514 0.704 -1.473; H 3.440 1.902 -0.469; O -3.077 -1.941 0.341; H -2.772 -1.196 -0.232; H -3.798 -1.576 0.876; O 4.924 -2.495 3.000; H 4.487 -2.473 3.866; H 5.377 -3.353 2.977"}, {"species": "[Mn(H₂O)₆]²⁺", "spin": "sextet", "spins_tried": ["sextet"], "ωB97M-V_⟨S²⟩": 8.752, "coordination_number": 6, "shape": "octahedral", "bonds_to_the_centre": [{"donor": "H₂O", "B3LYP-D4_lengths_Å": [2.21, 2.212, 2.213, 2.213, 2.215, 2.215], "ωB97M-V_bond_orders": [0.15, 0.15, 0.15, 0.15, 0.15, 0.15]}], "ωB97M-V_charges_e": {"Mn": 1.48, "H₂O, on average": 0.09}, "ωB97M-V_spin_on_the_centre": 4.81, "most_positive_proton": {"on": "O", "ωB97M-V_charge_e": 0.435, "B3LYP-D4_bond_length_Å": 0.971}, "ωB97M-V_levels_eV": {"highest filled": -10.016, "lowest empty": 0.285}, "ωB97M-V_dipole_D": 3.4, "ωB97M-V_SMD_solvation_energy_kJ_per_mol": -900.8, "B3LYP-D4_zero_point_energy_kJ_per_mol": 376.2, "symmetry_number": 24, "searched": {"relaxations by the learned potential": 264, "constitutions ranked by DFT": 10, "forms that DFT began to relax": 6}, "other_forms": [{"form": "[Mn(H₂O)₇]²⁺", "spin": "sextet", "shape": "capped trigonal prismatic", "donors": {"H₂O": 7}, "free_energy_above_it_with_no_outer_waters_kJ_per_mol": {"ωB97M-V": 15.7, "PBE0-D3(BJ)": 20.6, "r²SCAN-D4": 13.2, "LC-ωPBE-D3(BJ)": 22.6}}, {"form": "[Mn(H₂O)₅]²⁺", "spin": "sextet", "shape": "trigonal bipyramidal", "donors": {"H₂O": 5}, "free_energy_above_it_with_no_outer_waters_kJ_per_mol": {"ωB97M-V": 18.7, "PBE0-D3(BJ)": 15.2, "r²SCAN-D4": 19.7, "LC-ωPBE-D3(BJ)": 13.6}}], "B3LYP-D4_harmonic_wavenumbers_cm⁻¹": "94i 49 50 61 67 88 92 92 100 102 102 108 112 116 124 227 229 288 291 297 306 319 324 333 334 339 345 471 484 490 496 506 510 1575 1575 1576 1577 1578 1578 3752 3752 3753 3753 3754 3755 3827 3828 3829 3829 3829 3829", "B3LYP-D4_atoms_Å": "Mn 0.000 0.000 0.000; O 0.595 1.858 -1.046; O -0.657 -1.959 0.797; O 0.892 -1.034 -1.741; O -2.006 0.082 -0.932; O 1.906 -0.143 1.109; O -0.702 1.140 1.764; H -0.292 -2.223 1.657; H 0.964 -2.001 -1.681; H 0.283 2.696 -0.668; H 2.550 -0.802 0.800; H -0.121 1.838 2.112; H -2.276 0.933 -1.315; H 0.405 1.916 -1.997; H 1.861 -0.255 2.072; H -1.583 1.544 1.702; H 1.757 -0.728 -2.057; H -2.762 -0.215 -0.400; H -1.613 -2.123 0.860", "forms_compared_with_outer_waters": {"about": "Each is from its own search, and as DFT left it. Their free energies are by ωB97M-V and the learned potential's vibrations, and are unsure by about 10 kJ/mol. ", "forms": [{"form": "[Mn(H₂O)₆]²⁺", "spin": "sextet", "shape": "octahedral", "donors": {"H₂O": 6}, "free_energy_kJ_per_mol": 0}, {"form": "[Mn(H₂O)₇]²⁺", "spin": "sextet", "shape": "capped trigonal prismatic", "donors": {"H₂O": 7}, "free_energy_kJ_per_mol": 14}]}, "its_clusters_with_outer_waters": [{"hydrogen_bonds_given_to_the_outer_waters": 12, "hydrogen_bonds_taken_from_them": 3, "ωB97M-V_charge_on_them_e": 0.6, "B3LYP-D4_bonds_to_the_centre_Å": {"H₂O": [2.188, 2.193, 2.224, 2.242, 2.256, 2.274]}, "ωB97M-V_chemical_potential_less_that_with_no_outer_waters_kJ_per_mol": -12.7}, {"hydrogen_bonds_given_to_the_outer_waters": 12, "hydrogen_bonds_taken_from_them": 4, "ωB97M-V_charge_on_them_e": 0.56, "B3LYP-D4_bonds_to_the_centre_Å": {"H₂O": [2.191, 2.219, 2.229, 2.239, 2.254, 2.256]}, "ωB97M-V_chemical_potential_less_that_with_no_outer_waters_kJ_per_mol": -19.8}], "the_first_cluster's_B3LYP-D4_atoms_Å": "Mn 0.000 0.000 0.000; O 0.719 2.031 -0.670; O -0.793 -1.981 0.686; O 0.783 -0.808 -1.883; O -1.928 0.345 -1.053; O 1.834 -0.403 1.123; O -0.856 1.013 1.848; H -0.199 -2.311 1.400; H 0.482 -1.741 -1.987; H 0.649 2.658 0.087; H 1.680 -1.043 1.853; H -0.392 1.876 1.970; H -1.832 1.119 -1.650; H 0.117 2.359 -1.378; H 2.321 0.372 1.498; H -1.807 1.206 1.685; H 1.772 -0.809 -1.958; H -2.627 0.585 -0.400; H -1.685 -1.918 1.119; O 3.443 1.928 -0.938; H 3.820 2.658 -1.452; H 2.462 2.048 -0.977; O -1.100 -0.762 3.931; H -0.957 -0.021 3.292; H -1.155 -0.356 4.809; O 0.873 -2.296 2.859; H 1.236 -3.040 3.363; H 0.228 -1.834 3.449; O -3.058 -1.635 2.139; H -2.550 -1.448 2.958; H -3.687 -2.369 2.344; O 3.493 -0.624 -1.970; H 3.585 0.308 -1.655; H 3.870 -0.630 -2.862; O 5.291 1.970 3.526; H 5.223 2.684 4.181; H 5.383 1.163 4.056; O -4.858 -3.663 2.568; H -5.376 -3.576 3.384; H -4.449 -4.541 2.633; O 3.131 1.883 1.821; H 3.468 2.008 0.906; H 3.909 1.918 2.426; O 0.769 3.184 1.812; H 1.686 2.836 1.960; H 0.738 4.077 2.186; O -0.434 -3.269 -1.733; H 0.117 -4.060 -1.634; H -0.633 -2.974 -0.814; O -3.496 0.823 1.128; H -3.537 -0.082 1.528; H -4.348 1.250 1.299; O -1.177 2.556 -2.590; H -1.685 3.383 -2.582; H -0.940 2.412 -3.520"}], "notes_on_the_results": {"doubts": ["[Mn(OH)(H₂O)₅]²⁺: In a cluster with outer waters: It has an imaginary wavenumber of 137i cm⁻¹, which was counted as real, so it may not be a minimum."]}, "run_times": ["a search by a learned potential (OrbMol-v2, with a cheap continuum), with single points by B3LYP-D4 in C-PCM water in PySCF, 3 runs (3 to 22 atoms): 18 to 271 s each on 8 vCPUs (AMD EPYC).", "relaxation of the likeliest forms by B3LYP-D4 in C-PCM water, in PySCF, 3 runs (19 to 22 atoms): 229 to 803 s each on 8 vCPUs (AMD EPYC).", "a search by a learned potential (OrbMol-v2, with a cheap continuum), with single points and forces by B3LYP-D4 in C-PCM water in PySCF, 2 runs (18 to 22 atoms): 216 to 303 s each on 8 vCPUs (AMD EPYC).", "relaxation of the likeliest forms by B3LYP-D4 in C-PCM water, in PySCF (3 atoms): 17 s on 4 vCPUs (AMD EPYC).", "vibrations by B3LYP-D4 in C-PCM water, in PySCF, 2 runs (2 to 3 atoms): 5 to 7 s each on 4 vCPUs (AMD EPYC).", "def2-TZVPD single points in PySCF, in four functionals in SMD water, and in ωB97M-V also in C-PCM and a vacuum, 10 runs (2 to 22 atoms): 5 to 790 s each on 4 vCPUs (AMD EPYC, Intel Xeon).", "vibrations by B3LYP-D4 in C-PCM water, in PySCF, 4 runs (16 to 22 atoms): 174 to 562 s each on 16 vCPUs (AMD EPYC, Intel Xeon).", "a search of outer waters by a learned potential (OrbMol-v2, with a cheap continuum), 7 runs (54 to 58 atoms): 513 to 1,579 s each on 32 vCPUs (AMD EPYC, Intel Xeon).", "relaxation with outer waters by B3LYP-D4 in C-PCM water, in PySCF, 7 runs (54 to 58 atoms): 863 to 1,452 s each on 16 vCPUs (AMD EPYC, Intel Xeon).", "vibrations with outer waters by B3LYP-D4 in C-PCM water, in PySCF, 15 runs (54 to 55 atoms): 1,487 to 2,543 s each on 32 vCPUs (AMD EPYC, Intel Xeon).", "def2-TZVPD single points in PySCF, in three functionals in SMD water, 5 runs (54 to 55 atoms): 1,291 to 1,917 s each on 16 vCPUs (AMD EPYC, Intel Xeon).", "def2-TZVPD single points in PySCF, in three functionals in SMD water, 2 runs (58 atoms): 956 to 980 s each on 32 vCPUs (AMD EPYC, Intel Xeon).", "relaxation by B3LYP-D4 in C-PCM water, in PySCF (2 atoms): 17 s on 4 vCPUs (AMD EPYC)."]}